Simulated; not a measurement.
{"formula": "La3Y2Ag3", "space_group": "Immm", "property": "plasma frequency and Fermi velocity", "method": {"name": "r²SCAN", "program": "The DFT code and BoltzTraP2 26.3.1", "known_error": "In our tests on 28 metals, its plasma frequencies missed the measured ones by 13% in the median and were mostly too high, most of all in the magnets Fe and FeSn, at 1.7 and 2.6 times the measured."}, "notes": ["BoltzTraP2 interpolated the bands from 1163 irreducible k-points. The sums over the Fermi surface are at 300 K, without spin–orbit coupling. The plasma frequency is Drude's, unscreened. All electrons are taken to have one mean free path λ, which isn't calculated. Correlations that make electrons heavier are left out."], "structure": {"cell": {"a": 3.768, "b": 5.489, "c": 22.429}, "sites": [["La", "2a", 0, 0, 0], ["La", "4j", 0.5, 0, 0.3801], ["Y", "4i", 0, 0, 0.2305], ["Ag", "2c", 0.5, 0.5, 0], ["Ag", "4j", 0.5, 0, 0.1235]], "relaxed_in": "r²SCAN", "starting_structure": "a calculated one from the Alexandria database"}, "values": {"plasma_frequency_eV": 3.23, "rms_fermi_velocity_1e5_m_per_s": 3.38, "resistivity_times_mean_free_path_1e-16_ohm_m2": 17.4, "lowest_plasma_frequency_eV": 2.35, "highest_plasma_frequency_eV": 3.81, "resistivity_times_mean_free_path_along_best_axis_1e-16_ohm_m2": 12.5, "resistivity_times_mean_free_path_along_worst_axis_1e-16_ohm_m2": 30.7}, "ground_state": {"method": "r²SCAN", "program": "dft", "energy_above_hull_meV_per_atom": 46, "magnetic_order": "none"}, "notes_on_the_results": {"notes": ["The plasma frequency is 3.81 eV along b, 3.37 along a and 2.35 along c, with a root mean square of 3.23. On their own k-mesh, these sums have 1.02 states per eV and atom at the Fermi level.", "The resistivity times λ is 12.5 × 10⁻¹⁶ Ω m² along b, 16.8 along a and 30.7 along c, with a harmonic mean of 17.4."]}, "run_times": {"this_property": ["r²SCAN single point with band energies (8 atoms, 192 k-points, bands at 76 k-points): 24 s on 4 vCPUs (AMD EPYC).", "r²SCAN single point with band energies, 6 runs (8 atoms, 192 k-points): from 12 s (bands at 176 k-points) to 34 s (bands at 1,163 k-points) on 16 vCPUs (AMD EPYC), summing to 2.3 min.", "BoltzTraP2, band interpolation and Boltzmann transport, 4 runs (8 atoms, 8 bands): from 3 s (76 irreducible k-points) to 10 s (1,163 irreducible k-points) on 4 vCPUs (AMD EPYC), summing to 19 s.", "Together these used 40 vCPU-minutes."]}}